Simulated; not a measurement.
{"material": "amorphous Hf₅₂Ti₂₆Zr₂₂ oxide", "nominal_atomic_percent": {"Hf": 17.33, "O": 66.67, "Ti": 8.67, "Zr": 7.33}, "how_its_cells_were_made": "The learned potential PET-MAD-S 1.6 cooled 6 melts of about 100 atoms (starting temperature 4100 to 4500 K) at 91 to 99 K/ps, with its pressure corrected to DFT's, to 45% of their starting temperature, and then to 300 K in a few ps. VASP, in r²SCAN+rVV10 without spin, then relaxed each glass's atoms and volume at 0 K. Springs kept the hot anions from pairing. So fast a quench leaves more disorder than a real glass has, and the composition may really crystallise or unmix.", "cell": "Number 2 of 6. One cell's values scatter about the glass's.", "atoms_in_the_cell": {"Hf": 17, "O": 66, "Ti": 8, "Zr": 8}, "structure": {"method": "A learned potential's quench, last relaxed in r²SCAN+rVV10 by our DFT code.", "cubic_cell_side_angstrom": 10.608, "positions_angstrom": {"Hf": [[8.22, 6.65, 6.91], [5.83, 7.18, 2.62], [5.77, 3.9, 7.83], [9.61, 10.22, 6.47], [3.03, 9.72, 6.8], [3.49, 2.07, 4.5], [8.15, 8.46, 0.24], [8.74, 5.2, 3.25], [2.56, 4.04, 9.74], [3.68, 1.17, 9.39], [5.95, 8.75, 7.98], [8.44, 9.72, 3.39], [2.19, 0.6, 1.52], [8.38, 5.4, 10.1], [3.3, 6.1, 7.17], [1.35, 2.33, 7.21], [3.52, 8.67, 10.47]], "O": [[7.81, 7.36, 8.99], [6.77, 0.62, 3.71], [5.68, 1.29, 10.28], [1.25, 4.64, 0.47], [0.2, 4.31, 4.31], [8.59, 1.52, 5.89], [6.83, 6.78, 0.71], [3.14, 2.24, 0.62], [4.21, 3.02, 8.77], [2.28, 5.86, 5.29], [5.47, 2.29, 5.18], [4.31, 7.21, 1.14], [1.76, 1.36, 3.32], [6.39, 4.97, 9.43], [2.04, 8.67, 5.15], [8.34, 4.77, 1.32], [10.09, 1.27, 7.88], [8.96, 3.66, 9.17], [8.12, 3.42, 4.14], [1.66, 7.85, 10.36], [8.1, 10.47, 1.4], [0.99, 9.68, 7.83], [7.65, 4.49, 7.01], [9.32, 8.42, 2.04], [7.37, 6.52, 3.59], [9.43, 0.88, 3.21], [1.5, 9.43, 2.46], [10.23, 9.46, 4.57], [3.6, 5.72, 9.12], [6.5, 7.47, 6.64], [4.08, 10.11, 1.21], [4.76, 4.92, 6.57], [4.21, 4.6, 0.51], [1.4, 6.91, 7.39], [2.32, 3.03, 5.63], [4.44, 7.32, 4.03], [9.81, 5.88, 8.06], [6.52, 8.99, 2.44], [4.74, 1.73, 2.65], [0.54, 0.92, 5.59], [6.87, 2.1, 7.83], [3.95, 7.95, 7.11], [2.98, 3.73, 3.06], [7.89, 9.66, 5.33], [10.14, 3.07, 2.32], [5.17, 10.14, 6.59], [9.78, 6.89, 10.58], [3.1, 0.18, 5.0], [4.15, 9.84, 8.86], [9.46, 8.31, 7.12], [8.74, 1.29, 10.12], [9.39, 6.12, 5.35], [1.79, 4.34, 7.8], [9.77, 9.32, 9.86], [6.7, 9.64, 10.04], [2.04, 6.61, 2.57], [0.28, 0.97, 0.91], [5.7, 4.15, 2.83], [10.35, 6.03, 2.47], [1.62, 2.18, 9.24], [7.28, 2.18, 1.8], [10.23, 3.42, 6.51], [5.02, 7.66, 9.44], [2.17, 10.44, 10.22], [7.55, 10.29, 7.75], [2.96, 1.04, 7.46]], "Ti": [[1.31, 10.2, 4.23], [9.11, 1.66, 1.46], [2.69, 7.22, 4.16], [5.16, 6.12, 10.38], [4.28, 3.42, 1.86], [6.56, 2.66, 3.5], [8.68, 3.01, 7.55], [7.21, 0.76, 9.31]], "Zr": [[0.22, 0.39, 9.54], [6.66, 0.63, 5.87], [10.01, 2.41, 4.48], [0.5, 7.62, 1.49], [6.03, 0.3, 1.63], [1.13, 4.53, 2.44], [0.08, 7.71, 8.68], [0.42, 5.36, 6.26]]}}, "density": {"method": "The volume that VASP's r²SCAN+rVV10 gave after the learned potential's quench.", "known_error": "It was 4% from the measured density (root mean square) in 45 oxide glasses and dense films.", "g_per_cm3": 7.24}, "thermal_conductivity": {"method": "Calculated by the harmonic theory of Allen and Feldman, in r²SCAN+rVV10 without spin, by our plane-wave PAW DFT code. That relaxed the cell's atoms again at its volume, to 0.003 eV/Å, and found its force constants by perturbation theory, at 500 eV and Γ. They were interpolated to 4×4×4 wavevectors, with the long-ranged forces of the Born charges. A mode's diffusivity sums its couplings to the others by the heat flux, and we gave that sum's delta function a Gaussian's standard deviation of 1.2 meV, which is four spacings of the lower half of the modes. The modes have Bose–Einstein statistics, and the structure is frozen at every temperature. Anharmonicity, the long free paths of sound waves, any electrons' heat and a film's interfaces are left out.", "known_error": "It usually reads low, and it failed its check on films. For about 55 bulk oxide glasses at room temperature, it gave a median 0.8 of the measured value, and 0.65 to 1.1 for eight in ten. About a quarter of those were measured as diffusivities, which we multiplied by our own heat capacities. For 19 oxide and nitride films the median was 0.8 too, but that range was 0.5 to 1.6, and it predicted the changes between one laboratory's films no better than assuming none. In–Zn and In–Ga–Zn oxides read 0.45 to 0.75, and no oxide of Hf or Zr could be checked. Other temperatures are nearly unchecked, and the cold values can be much lower still, as Si₃N₄'s was at 100 K.", "at_300_k_w_per_m_k": 0.86, "along_x_y_and_z_at_300_k_w_per_m_k": [0.894, 0.805, 0.881], "by_temperature_w_per_m_k": {"100 K": 0.386, "150 K": 0.556, "200 K": 0.689, "250 K": 0.788, "300 K": 0.86, "400 K": 0.952, "500 K": 1.0, "600 K": 1.03}}, "dielectric_response": {"method": "Perturbation theory in r²SCAN+rVV10 by our DFT code, on a shifted 2×2×2 mesh, with the ions' part from the harmonic modes at Γ. One soft mode can dominate that part in a cell.", "known_error": "These weren't themselves checked against measurements. In 356 oxide cells both constants were a median 2% above those of a method in VASP, whose static constant erred by about 25% against measured oxides. That one was 1.6 to 1.8 times too high for five of nine films with much La or Zr, and only 0.4 to 0.6 of the four highest measured constants, those of Nb₂O₅, SrTa₂O₆, LaLuO₃ and a bismuth borate.", "electronic_dielectric_constant": 4.71, "static_dielectric_constant": 25.1, "mean_born_charges_e": {"Hf": 5.08, "O": -2.52, "Ti": 4.8, "Zr": 5.18}}, "run_times": ["r²SCAN+rVV10 relaxation, perturbation theory with a field and Allen–Feldman sums in our DFT code (99 atoms): 683 s on 16 vCPUs (AMD EPYC)."]}